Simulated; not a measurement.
{"series": "Mo adatoms at steps of Re", "what_changes": "the step", "about": "These values are gathered from the members' own records, and the series may have further members that aren't given here. A pair of members is compared in the methods that have both. The methods disagree on it if two put it in opposite orders, each by more than any stated margin, and it's otherwise too close to tell if one is within that margin. Signs are counted likewise. A percentage is null where the mean size is within the margin. Agreement between methods doesn't show that they're right.", "quantities": [{"quantity": "barrier for hopping along the step's foot, in eV", "methods_and_checks": ["Plane-wave PAW in the DFT code. Sites and paths were searched on a learned potential that was corrected to each member's first method, and were converged in every semilocal one, while any hybrid's values are single points. The steps lie only four to six rows apart, and wider terraces weren't tried. That, the slab's thinness and its k-mesh can each move a small value by a large part of itself. A barrier for hopping is the highest saddle on the lowest route that was found from the adatom's lowest site to a copy of it, less that site's energy. Against 5 measured barriers along steps, r²SCAN+rVV10's median error is 35% (0.27 eV), and against 10 measured Ehrlich–Schwoebel barriers it is 0.15 eV (120% of their mean size), with 0.68 eV the worst. PBEsol's are 39% and 136%, and RPBE's 30% and 98%. Always guessing the median measured value would err by 18% and 0.05 eV (44%), so both miss our marks. It was noticed afterwards that one measured descent probably counts from a trap at the step's brink. Counted so, r²SCAN+rVV10's median error falls to 0.10 eV (85%), which still misses. Real steps have kinks, at which descent can be easier."], "members": [{"member": "a B step (with a triangular microfacet) of Re(0001)", "r²SCAN+rVV10": 0.302, "PBEsol": 0.299, "RPBE": 0.273}, {"member": "an A step (with a square microfacet) of Re(0001)", "r²SCAN+rVV10": 0.73, "PBEsol": 0.781, "RPBE": 0.747}], "agreement": {"margin": 0.02, "all methods": {"on_each_member's_sign": {"agree": 2, "disagree": 0}, "on_each_pair's_order": {"agree": 1, "disagree": 0}}, "PBEsol against r²SCAN+rVV10": {"on_each_member's_sign": {"agree": 2, "disagree": 0}, "on_each_pair's_order": {"agree": 1, "disagree": 0}, "mean_difference": 0.024, "mean_absolute_difference_as_percent_of_the_mean_size": 5.2, "mean_absolute_difference_in_changes_between_members_as_percent_of_their_mean_size": 12.6}, "RPBE against r²SCAN+rVV10": {"on_each_member's_sign": {"agree": 2, "disagree": 0}, "on_each_pair's_order": {"agree": 1, "disagree": 0}, "mean_difference": -0.006, "mean_absolute_difference_as_percent_of_the_mean_size": 4.5, "mean_absolute_difference_in_changes_between_members_as_percent_of_their_mean_size": 10.7}}}, {"quantity": "Ehrlich–Schwoebel barrier, by a hop, in eV", "methods_and_checks": ["Plane-wave PAW in the DFT code. Sites and paths were searched on a learned potential that was corrected to each member's first method, and were converged in every semilocal one, while any hybrid's values are single points. The steps lie only four to six rows apart, and wider terraces weren't tried. That, the slab's thinness and its k-mesh can each move a small value by a large part of itself. An Ehrlich–Schwoebel barrier is the descent's saddle less that of the terrace's hop. Against 5 measured barriers along steps, r²SCAN+rVV10's median error is 35% (0.27 eV), and against 10 measured Ehrlich–Schwoebel barriers it is 0.15 eV (120% of their mean size), with 0.68 eV the worst. PBEsol's are 39% and 136%, and RPBE's 30% and 98%. Always guessing the median measured value would err by 18% and 0.05 eV (44%), so both miss our marks. It was noticed afterwards that one measured descent probably counts from a trap at the step's brink. Counted so, r²SCAN+rVV10's median error falls to 0.10 eV (85%), which still misses. Real steps have kinks, at which descent can be easier."], "members": [{"member": "a B step (with a triangular microfacet) of Re(0001)", "r²SCAN+rVV10": 1.139, "PBEsol": 1.116, "RPBE": 1.003}, {"member": "an A step (with a square microfacet) of Re(0001)", "r²SCAN+rVV10": 0.82, "PBEsol": 0.807}]}, {"quantity": "Ehrlich–Schwoebel barrier, by exchange, in eV", "methods_and_checks": ["Plane-wave PAW in the DFT code. Sites and paths were searched on a learned potential that was corrected to each member's first method, and were converged in every semilocal one, while any hybrid's values are single points. The steps lie only four to six rows apart, and wider terraces weren't tried. That, the slab's thinness and its k-mesh can each move a small value by a large part of itself. An Ehrlich–Schwoebel barrier is the descent's saddle less that of the terrace's hop. Against 5 measured barriers along steps, r²SCAN+rVV10's median error is 35% (0.27 eV), and against 10 measured Ehrlich–Schwoebel barriers it is 0.15 eV (120% of their mean size), with 0.68 eV the worst. PBEsol's are 39% and 136%, and RPBE's 30% and 98%. Always guessing the median measured value would err by 18% and 0.05 eV (44%), so both miss our marks. It was noticed afterwards that one measured descent probably counts from a trap at the step's brink. Counted so, r²SCAN+rVV10's median error falls to 0.10 eV (85%), which still misses. Real steps have kinks, at which descent can be easier."], "members": [{"member": "a B step (with a triangular microfacet) of Re(0001)", "r²SCAN+rVV10": 0.647, "PBEsol": 0.603, "RPBE": 0.618}, {"member": "an A step (with a square microfacet) of Re(0001)", "r²SCAN+rVV10": 0.377, "PBEsol": 0.303}]}, {"quantity": "energy at the step's foot, from the terrace, in eV", "methods_and_checks": ["Plane-wave PAW in the DFT code. Sites and paths were searched on a learned potential that was corrected to each member's first method, and were converged in every semilocal one, while any hybrid's values are single points. The steps lie only four to six rows apart, and wider terraces weren't tried. That, the slab's thinness and its k-mesh can each move a small value by a large part of itself. It is negative where the step's foot binds the adatom more strongly than the terrace does. It wasn't checked against measurements."], "members": [{"member": "a B step (with a triangular microfacet) of Re(0001)", "r²SCAN+rVV10": -0.815, "PBEsol": -0.851, "RPBE": -0.645}, {"member": "an A step (with a square microfacet) of Re(0001)"}]}, {"quantity": "adsorption energy at the step's foot, in eV", "methods_and_checks": ["Plane-wave PAW in the DFT code. Sites and paths were searched on a learned potential that was corrected to each member's first method, and were converged in every semilocal one, while any hybrid's values are single points. The steps lie only four to six rows apart, and wider terraces weren't tried. That, the slab's thinness and its k-mesh can each move a small value by a large part of itself. An adsorption energy is from the clean slab and the free atom, and is negative where the atom binds. Against 26 measured adsorption energies of metal atoms, nearly all on metals, r²SCAN+rVV10's median error is 26% (0.53 eV; always guessing the measured median gives 15%), and it binds too strongly in 21. That misses our mark of 10%."], "members": [{"member": "a B step (with a triangular microfacet) of Re(0001)", "r²SCAN+rVV10": -5.581, "PBEsol": -6.679, "RPBE": -5.237}, {"member": "an A step (with a square microfacet) of Re(0001)", "r²SCAN+rVV10": -6.02, "PBEsol": -7.115, "RPBE": -5.701}], "agreement": {"margin": 0.02, "all methods": {"on_each_member's_sign": {"agree": 2, "disagree": 0}, "on_each_pair's_order": {"agree": 1, "disagree": 0}}, "PBEsol against r²SCAN+rVV10": {"on_each_member's_sign": {"agree": 2, "disagree": 0}, "on_each_pair's_order": {"agree": 1, "disagree": 0}, "mean_difference": -1.1, "mean_absolute_difference_as_percent_of_the_mean_size": 18.9, "mean_absolute_difference_in_changes_between_members_as_percent_of_their_mean_size": 0.7}, "RPBE against r²SCAN+rVV10": {"on_each_member's_sign": {"agree": 2, "disagree": 0}, "on_each_pair's_order": {"agree": 1, "disagree": 0}, "mean_difference": 0.332, "mean_absolute_difference_as_percent_of_the_mean_size": 5.7, "mean_absolute_difference_in_changes_between_members_as_percent_of_their_mean_size": 5.7}}}]}